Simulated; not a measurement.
{"formula": "Ag4BiP10", "space_group": "R3m", "property": "electric field gradients and quadrupole couplings", "method": {"name": "r²SCAN", "program": "dft", "known_error": "In our tests on 74 crystals, 83 quadrupole couplings of various elements lay typically 10% from the measured ones, and within 25% four times in five, though small ones can be far off."}, "notes": ["The gradients are for atoms at rest. Vzz is the tensor's principal value of largest size. A coupling is the size of eQVzz/h, for the isotope's tabulated quadrupole moment Q (Stone, IAEA, INDC(NDS)-0833, 2021, and for Bi arXiv:2503.19488). A site's number counts its element's sites in the structure's order. The gradients are calculated with harder PAW data than usual, which can change the gradients at elements other than Bi by about a tenth.", "Spin–orbit coupling is left out, which can move the gradients at and beside Bi. In our tests it moved some heavy elements' by next to nothing, and Bi's in Bi₂Se₃ by over half."], "values": {"sites": {"Ag1": {"Vzz_1e21_V_per_m2": -2.07, "asymmetry": 0.0}, "Ag2": {"Vzz_1e21_V_per_m2": 8.77, "asymmetry": 0.29}, "Bi": {"Vzz_1e21_V_per_m2": -34.9, "asymmetry": 0.0, "Vzz_axis": "along c", "isotope": "209Bi", "quadrupole_coupling_size_MHz": 356, "highest_NQR_line_MHz": 59.3}, "P1": {"Vzz_1e21_V_per_m2": -7.01, "asymmetry": 0.0}, "P2": {"Vzz_1e21_V_per_m2": -5.83, "asymmetry": 0.61}, "P3": {"Vzz_1e21_V_per_m2": -8.69, "asymmetry": 0.71}, "P4": {"Vzz_1e21_V_per_m2": -7.53, "asymmetry": 0.23}}}, "structure": {"cell": {"a": 7.589, "c": 18.861}, "sites": [["Ag", "3a", 0, 0, 0], ["Ag", "9b", 0.144, 0.856, 0.4624], ["Bi", "3a", 0, 0, 0.5866], ["P", "3a", 0, 0, 0.1318], ["P", "9b", 0.15, 0.85, 0.3302], ["P", "9b", 0.176, 0.824, 0.8357], ["P", "9b", 0.1758, 0.8242, 0.9517]], "relaxed_in": "r²SCAN", "starting_structure": "a guess, made by putting other elements into another crystal's structure, and relaxing or resizing it with learned potentials"}, "ground_state": {"method": "r²SCAN", "program": "dft", "energy_above_hull_meV_per_atom": 33, "magnetic_order": "none"}, "notes_on_the_results": {"notes": ["By Löwdin's projections, Bi's p orbital along the axis of Vzz holds 1.12 electrons, and the two across it 0.92 each on average. These counts move charge from anions to cations, so they compare only between sites with like neighbours, and to about 0.03 electron. In our tests such counts followed large changes of a gradient, but not always those of about 10%.", "At Ag1, Ag2, P1, P2, P3 and P4, a coarser mesh of k-points may change the gradient by up to a quarter, or by 0.04 × 10²¹ V/m² where it is small."]}, "run_times": {"this_property": ["r²SCAN single point with electric field gradients, 2 runs (15 atoms, 800 eV cutoff): 26 s (7×7×7 k-mesh) and 44 s (9×9×9 k-mesh) on 16 vCPUs (AMD EPYC).", "r²SCAN single point (15 atoms, 7×7×7 k-mesh): 19 s on 16 vCPUs (AMD EPYC).", "Together these used 24 vCPU-minutes."]}}